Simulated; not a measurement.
{"material": "amorphous InLuO₃ on GaN", "family": "amorphous insulators on GaN and silicon carbide", "design": {"channel": "GaN", "host": "Lu", "guest": "In", "share": 0.5, "nitrogen": 0}, "what": "one periodic stack of amorphous InLuO₃ and GaN(0001), with two interfaces", "formula": "Ga120In23Lu23H18N120O78", "method": "Quenched from the melt with the learned potential PET-MAD, and partly relaxed in r²SCAN with the channel's inner planes held. The barriers use this stack's line-up, HSE06 edges for the channel, and dielectric-dependent PBE0 edges for the vibrating glass. The channel is two mirrored halves, whose backs are capped with hydrogen and face each other across a gap.", "check_against_measurements": {"summary": "Barriers for holes were compared with 18 photoemission values from three groups, mostly of simple oxides on GaN. A change of insulator within one group's values was 0.63 eV off, against 1.03 eV for predicting no change, but among the metal oxides alone it was hardly better than predicting no change. Barriers for electrons failed the same check (1.6 eV off, no better than no change), and oxynitrides, the interface's own dipole and the other properties are unchecked.", "properties": {"barrier for holes": {"bar": "missed, with an error in a change of 0.63 eV, where 0.5 was allowed and predicting no change gives 1.03", "least_change_taken_as_resolved": "0.65 eV"}}, "failed": {"barrier for electrons": "an error in a change of 1.63 eV, against a bar of 0.50 and 1.60 for predicting no change"}}, "known_limit": "Against 12 measured cases on GaN and SiC, ten of this method's conduction edges were within about 0.8 eV, as often high as low. MgO's was about 3 eV too low, and that of an oxide of Al and Ti 1.5 eV too high. So a change in the barrier for electrons between insulators was no better than predicting none.", "caveats": ["By our own rule, a cell is partly crystallised if its cations' strongest Bragg peak is over half a perfect crystal's. Glassy ones have 0.15 to 0.4 of it, and some lie between.", "The hybrid's gaps of these glasses can miss those of real films by about 2 eV either way. Silica's is 9.9 eV against a measured 8.9 (Afanas'ev and Stesmans, 2000), and MgO's barriers on GaN are 2.3 eV for holes and 0.1 for electrons, against a measured 1.2 and 2.8 (Supardan and colleagues, 2019)."], "quench_ps": 13.8, "partly_crystallised": false, "strongest_bragg_peak_of_the_cations": 0.284, "barriers_ev": {"electrons": -0.876, "holes": 1.401}, "r2scan_gap_at_one_k_point_ev": 1.453, "largest_force_left_ev_angstrom": 0.024, "structure_from_learned_potential": {"lattice_angstrom": [[9.567, 5.524, 0.0], [-9.567, 5.524, 0.0], [0.0, 0.0, 47.868]], "sites_fractional": [["Ga", 0.9971, 0.4979, 0.5863], ["Ga", 0.1657, 0.8336, 0.586], ["Ga", 0.9948, 0.9968, 0.5854], ["Ga", 0.1601, 0.3264, 0.5869], ["Ga", 0.3317, 0.6632, 0.5852], ["Ga", 0.3302, 0.1643, 0.588], ["Ga", 0.497, 0.4971, 0.5872], ["Ga", 0.6645, 0.8375, 0.5871], ["Ga", 0.4965, 0.9979, 0.5853], ["Ga", 0.6632, 0.3324, 0.5874], ["Ga", 0.8296, 0.6649, 0.5854], ["Ga", 0.8331, 0.1689, 0.5842], ["N", 0.1648, 0.6665, 0.5728], ["N", 0.3307, 0.0002, 0.573], ["N", 0.165, 0.1634, 0.5731], ["N", 0.3297, 0.4942, 0.5735], ["N", 0.4966, 0.8316, 0.5724], ["N", 0.4958, 0.3305, 0.5737], ["N", 0.6622, 0.6666, 0.5734], ["N", 0.8309, 0.0001, 0.5721], ["N", 0.6629, 0.166, 0.5726], ["N", 0.8298, 0.4971, 0.5731], ["N", 0.9982, 0.8312, 0.5727], ["N", 0.0001, 0.335, 0.5718], ["Ga", 0.1663, 0.6667, 0.5321], ["Ga", 0.3329, 0.0004, 0.5321], ["Ga", 0.167, 0.1666, 0.5323], ["Ga", 0.3329, 0.4988, 0.5324], ["Ga", 0.5, 0.8332, 0.5319], ["Ga", 0.4994, 0.3328, 0.5326], ["Ga", 0.6657, 0.6667, 0.5324], ["Ga", 0.8328, 0.9996, 0.5317], ["Ga", 0.6661, 0.1669, 0.532], ["Ga", 0.8328, 0.4992, 0.5322], ["Ga", 1.0, 0.8331, 0.5319], ["Ga", 0.0007, 0.334, 0.5316], ["N", 0.0, 0.5, 0.5185], ["N", 0.1667, 0.8333, 0.5185], ["N", 0.0, 0.0, 0.5185], ["N", 0.1667, 0.3333, 0.5185], ["N", 0.3333, 0.6667, 0.5185], ["N", 0.3333, 0.1667, 0.5185], ["N", 0.5, 0.5, 0.5185], ["N", 0.6667, 0.8333, 0.5185], ["N", 0.5, 0.0, 0.5185], ["N", 0.6667, 0.3333, 0.5185], ["N", 0.8333, 0.6667, 0.5185], ["N", 0.8333, 0.1667, 0.5185], ["Ga", 0.0, 0.5, 0.4776], ["Ga", 0.1667, 0.8333, 0.4776], ["Ga", 0.0, 0.0, 0.4776], ["Ga", 0.1667, 0.3333, 0.4776], ["Ga", 0.3333, 0.6667, 0.4776], ["Ga", 0.3333, 0.1667, 0.4776], ["Ga", 0.5, 0.5, 0.4776], ["Ga", 0.6667, 0.8333, 0.4776], ["Ga", 0.5, 0.0, 0.4776], ["Ga", 0.6667, 0.3333, 0.4776], ["Ga", 0.8333, 0.6667, 0.4776], ["Ga", 0.8333, 0.1667, 0.4776], ["N", 0.1667, 0.6667, 0.4643], ["N", 0.3333, 1.0, 0.4643], ["N", 0.1667, 0.1667, 0.4643], ["N", 0.3333, 0.5, 0.4643], ["N", 0.5, 0.8333, 0.4643], ["N", 0.5, 0.3333, 0.4643], ["N", 0.6667, 0.6667, 0.4643], ["N", 0.8333, 1.0, 0.4643], ["N", 0.6667, 0.1667, 0.4643], ["N", 0.8333, 0.5, 0.4643], ["N", 0.0, 0.8333, 0.4643], ["N", 1.0, 0.3333, 0.4643], ["Ga", 0.1667, 0.6667, 0.4234], ["Ga", 0.3333, 1.0, 0.4234], ["Ga", 0.1667, 0.1667, 0.4234], ["Ga", 0.3333, 0.5, 0.4234], ["Ga", 0.5, 0.8333, 0.4234], ["Ga", 0.5, 0.3333, 0.4234], ["Ga", 0.6667, 0.6667, 0.4234], ["Ga", 0.8333, 1.0, 0.4234], ["Ga", 0.6667, 0.1667, 0.4234], ["Ga", 0.8333, 0.5, 0.4234], ["Ga", 0.0, 0.8333, 0.4234], ["Ga", 1.0, 0.3333, 0.4234], ["N", 0.0, 0.5, 0.41], ["N", 0.1667, 0.8333, 0.41], ["N", 0.0, 0.0, 0.41], ["N", 0.1667, 0.3333, 0.41], ["N", 0.3333, 0.6667, 0.41], ["N", 0.3333, 0.1667, 0.41], ["N", 0.5, 0.5, 0.41], ["N", 0.6667, 0.8333, 0.41], ["N", 0.5, 0.0, 0.41], ["N", 0.6667, 0.3333, 0.41], ["N", 0.8333, 0.6667, 0.41], ["N", 0.8333, 0.1667, 0.41], ["Ga", 0.0, 0.5, 0.3691], ["Ga", 0.1667, 0.8333, 0.3691], ["Ga", 0.0, 0.0, 0.3691], ["Ga", 0.1667, 0.3333, 0.3691], ["Ga", 0.3333, 0.6667, 0.3691], ["Ga", 0.3333, 0.1667, 0.3691], ["Ga", 0.5, 0.5, 0.3691], ["Ga", 0.6667, 0.8333, 0.3691], ["Ga", 0.5, 0.0, 0.3691], ["Ga", 0.6667, 0.3333, 0.3691], ["Ga", 0.8333, 0.6667, 0.3691], ["Ga", 0.8333, 0.1667, 0.3691], ["N", 0.1667, 0.6667, 0.3557], ["N", 0.3333, 1.0, 0.3557], ["N", 0.1667, 0.1667, 0.3557], ["N", 0.3333, 0.5, 0.3557], ["N", 0.5, 0.8333, 0.3557], ["N", 0.5, 0.3333, 0.3557], ["N", 0.6667, 0.6667, 0.3557], ["N", 0.8333, 1.0, 0.3557], ["N", 0.6667, 0.1667, 0.3557], ["N", 0.8333, 0.5, 0.3557], ["N", 0.0, 0.8333, 0.3557], ["N", 1.0, 0.3333, 0.3557], ["H", 0.3333, 1.0, 0.3344], ["H", 0.1667, 0.1667, 0.3344], ["H", 0.3333, 0.5, 0.3344], ["H", 0.5, 0.8333, 0.3344], ["H", 0.6667, 0.6667, 0.3344], ["H", 0.6667, 0.1667, 0.3344], ["H", 0.8333, 0.5, 0.3344], ["H", 0.0, 0.8333, 0.3344], ["H", 1.0, 0.3333, 0.3344], ["Ga", 0.0018, 0.5014, 1.0], ["Ga", 0.1645, 0.8349, 0.999], ["Ga", 0.9968, 0.9994, 0.9996], ["Ga", 0.1651, 0.3327, 0.0002], ["Ga", 0.3342, 0.6702, 0.9986], ["Ga", 0.3302, 0.1671, 0.9986], ["Ga", 0.4997, 0.5005, 0.0072], ["Ga", 0.6665, 0.8374, 0.9974], ["Ga", 0.5009, 0.0049, 0.9994], ["Ga", 0.6664, 0.3335, 0.9996], ["Ga", 0.8342, 0.664, 0.9992], ["Ga", 0.8355, 0.1727, 0.9986], ["N", 0.1693, 0.6701, 0.013], ["N", 0.3324, 0.0022, 0.0127], ["N", 0.165, 0.1661, 0.0135], ["N", 0.3336, 0.5037, 0.0133], ["N", 0.4998, 0.8351, 0.0124], ["N", 0.4981, 0.3326, 0.0137], ["N", 0.6676, 0.6699, 0.0123], ["N", 0.8305, 0.0013, 0.0125], ["N", 0.6662, 0.1685, 0.0134], ["N", 0.833, 0.4988, 0.0137], ["N", 0.9977, 0.8326, 0.0132], ["N", 0.0012, 0.3353, 0.0139], ["Ga", 0.167, 0.6674, 0.0537], ["Ga", 0.3332, 0.0, 0.0535], ["Ga", 0.1664, 0.1662, 0.0539], ["Ga", 0.3313, 0.5006, 0.0548], ["Ga", 0.5002, 0.8337, 0.0534], ["Ga", 0.4998, 0.3309, 0.0548], ["Ga", 0.6693, 0.6697, 0.0544], ["Ga", 0.8331, 0.0007, 0.0534], ["Ga", 0.667, 0.1666, 0.0538], ["Ga", 0.8336, 0.4997, 0.054], ["Ga", 0.0004, 0.8336, 0.0538], ["Ga", 0.9994, 0.3332, 0.0541], ["N", 0.0, 0.5, 0.0676], ["N", 0.1667, 0.8333, 0.0676], ["N", 0.0, 0.0, 0.0676], ["N", 0.1667, 0.3333, 0.0676], ["N", 0.3333, 0.6667, 0.0676], ["N", 0.3333, 0.1667, 0.0676], ["N", 0.5, 0.5, 0.0676], ["N", 0.6667, 0.8333, 0.0676], ["N", 0.5, 0.0, 0.0676], ["N", 0.6667, 0.3333, 0.0676], ["N", 0.8333, 0.6667, 0.0676], ["N", 0.8333, 0.1667, 0.0676], ["Ga", 0.0, 0.5, 0.1085], ["Ga", 0.1667, 0.8333, 0.1085], ["Ga", 0.0, 0.0, 0.1085], ["Ga", 0.1667, 0.3333, 0.1085], ["Ga", 0.3333, 0.6667, 0.1085], ["Ga", 0.3333, 0.1667, 0.1085], ["Ga", 0.5, 0.5, 0.1085], ["Ga", 0.6667, 0.8333, 0.1085], ["Ga", 0.5, 0.0, 0.1085], ["Ga", 0.6667, 0.3333, 0.1085], ["Ga", 0.8333, 0.6667, 0.1085], ["Ga", 0.8333, 0.1667, 0.1085], ["N", 0.1667, 0.6667, 0.1219], ["N", 0.3333, 1.0, 0.1219], ["N", 0.1667, 0.1667, 0.1219], ["N", 0.3333, 0.5, 0.1219], ["N", 0.5, 0.8333, 0.1219], ["N", 0.5, 0.3333, 0.1219], ["N", 0.6667, 0.6667, 0.1219], ["N", 0.8333, 1.0, 0.1219], ["N", 0.6667, 0.1667, 0.1219], ["N", 0.8333, 0.5, 0.1219], ["N", 0.0, 0.8333, 0.1219], ["N", 1.0, 0.3333, 0.1219], ["Ga", 0.1667, 0.6667, 0.1628], ["Ga", 0.3333, 1.0, 0.1628], ["Ga", 0.1667, 0.1667, 0.1628], ["Ga", 0.3333, 0.5, 0.1628], ["Ga", 0.5, 0.8333, 0.1628], ["Ga", 0.5, 0.3333, 0.1628], ["Ga", 0.6667, 0.6667, 0.1628], ["Ga", 0.8333, 1.0, 0.1628], ["Ga", 0.6667, 0.1667, 0.1628], ["Ga", 0.8333, 0.5, 0.1628], ["Ga", 0.0, 0.8333, 0.1628], ["Ga", 1.0, 0.3333, 0.1628], ["N", 0.0, 0.5, 0.1761], ["N", 0.1667, 0.8333, 0.1761], ["N", 0.0, 0.0, 0.1761], ["N", 0.1667, 0.3333, 0.1761], ["N", 0.3333, 0.6667, 0.1761], ["N", 0.3333, 0.1667, 0.1761], ["N", 0.5, 0.5, 0.1761], ["N", 0.6667, 0.8333, 0.1761], ["N", 0.5, 0.0, 0.1761], ["N", 0.6667, 0.3333, 0.1761], ["N", 0.8333, 0.6667, 0.1761], ["N", 0.8333, 0.1667, 0.1761], ["Ga", 0.0, 0.5, 0.217], ["Ga", 0.1667, 0.8333, 0.217], ["Ga", 0.0, 0.0, 0.217], ["Ga", 0.1667, 0.3333, 0.217], ["Ga", 0.3333, 0.6667, 0.217], ["Ga", 0.3333, 0.1667, 0.217], ["Ga", 0.5, 0.5, 0.217], ["Ga", 0.6667, 0.8333, 0.217], ["Ga", 0.5, 0.0, 0.217], ["Ga", 0.6667, 0.3333, 0.217], ["Ga", 0.8333, 0.6667, 0.217], ["Ga", 0.8333, 0.1667, 0.217], ["N", 0.1667, 0.6667, 0.2304], ["N", 0.3333, 1.0, 0.2304], ["N", 0.1667, 0.1667, 0.2304], ["N", 0.3333, 0.5, 0.2304], ["N", 0.5, 0.8333, 0.2304], ["N", 0.5, 0.3333, 0.2304], ["N", 0.6667, 0.6667, 0.2304], ["N", 0.8333, 1.0, 0.2304], ["N", 0.6667, 0.1667, 0.2304], ["N", 0.8333, 0.5, 0.2304], ["N", 0.0, 0.8333, 0.2304], ["N", 1.0, 0.3333, 0.2304], ["H", 0.3333, 1.0, 0.2517], ["H", 0.1667, 0.1667, 0.2517], ["H", 0.3333, 0.5, 0.2517], ["H", 0.5, 0.8333, 0.2517], ["H", 0.6667, 0.6667, 0.2517], ["H", 0.6667, 0.1667, 0.2517], ["H", 0.8333, 0.5, 0.2517], ["H", 0.0, 0.8333, 0.2517], ["H", 1.0, 0.3333, 0.2517], ["O", 0.1338, 0.3104, 0.6252], ["Lu", 0.6597, 0.1477, 0.6464], ["O", 0.5958, 0.3848, 0.7411], ["In", 0.9529, 0.1318, 0.647], ["O", 0.823, 0.1102, 0.9003], ["O", 0.3938, 0.9884, 0.8599], ["Lu", 0.1604, 0.4873, 0.6461], ["In", 0.6903, 0.0347, 0.9389], ["O", 0.1668, 0.6652, 0.6733], ["In", 0.6552, 0.8904, 0.6924], ["Lu", 0.7154, 0.8282, 0.7659], ["O", 0.2255, 0.8071, 0.9009], ["In", 0.3937, 0.8057, 0.8746], ["In", 0.6292, 0.2354, 0.7179], ["O", 0.8956, 0.6591, 0.9078], ["O", 0.0747, 0.9787, 0.9076], ["O", 0.4842, 0.4969, 0.8565], ["In", 0.6776, 0.5588, 0.8869], ["Lu", 0.3138, 0.6607, 0.706], ["Lu", 0.0659, 0.0829, 0.7663], ["O", 0.4904, 0.9934, 0.6242], ["O", 0.0613, 0.2595, 0.7442], ["O", 0.7772, 0.0805, 0.6751], ["In", 0.5, 0.3103, 0.9335], ["O", 0.6637, 0.8475, 0.6252], ["In", 0.3255, 0.4139, 0.8891], ["O", 0.3312, 0.1875, 0.9606], ["O", 0.8476, 0.0529, 0.7805], ["O", 0.9856, 0.9914, 0.6237], ["Lu", 0.781, 0.375, 0.8339], ["O", 0.0076, 0.5096, 0.625], ["Lu", 0.027, 0.6421, 0.879], ["O", 0.9909, 0.4636, 0.9048], ["In", 0.4388, 0.221, 0.7654], ["O", 0.0957, 0.4712, 0.7821], ["O", 0.0751, 0.9633, 0.8027], ["O", 0.165, 0.2424, 0.799], ["O", 0.1029, 0.1436, 0.6758], ["O", 0.1718, 0.8428, 0.6258], ["O", 0.6848, 0.7148, 0.6856], ["O", 0.1403, 0.4399, 0.6917], ["O", 0.5032, 0.0878, 0.7481], ["O", 0.5952, 0.8623, 0.8519], ["O", 0.0128, 0.5092, 0.962], ["O", 0.9907, 0.4778, 0.8466], ["Lu", 0.8404, 0.4802, 0.9366], ["Lu", 0.2455, 0.4166, 0.7694], ["In", 0.3348, 0.8474, 0.9399], ["O", 0.8345, 0.1855, 0.6222], ["Lu", 0.152, 0.167, 0.9365], ["O", 0.107, 0.7828, 0.8428], ["Lu", 0.9802, 0.3029, 0.8778], ["O", 0.6475, 0.3154, 0.6258], ["In", 0.6673, 0.683, 0.6417], ["O", 0.5192, 0.8827, 0.9128], ["O", 0.8581, 0.5516, 0.6845], ["O", 0.2337, 0.1139, 0.8492], ["O", 0.3341, 0.2226, 0.904], ["O", 0.8045, 0.5758, 0.8511], ["O", 0.255, 0.7517, 0.7367], ["O", 0.3608, 0.5179, 0.7299], ["In", 0.4418, 0.8829, 0.7607], ["Lu", 0.207, 0.2952, 0.7071], ["O", 0.335, 0.6689, 0.9587], ["O", 0.1273, 0.3111, 0.9089], ["Lu", 0.1538, 0.4832, 0.9359], ["O", 0.42, 0.3836, 0.6859], ["O", 0.0275, 0.8445, 0.6751], ["O", 0.8373, 0.6525, 0.9613], ["O", 0.559, 0.2049, 0.6785], ["In", 0.2562, 0.0201, 0.8866], ["O", 0.4136, 0.4947, 0.798], ["Lu", 0.2791, 0.9813, 0.8234], ["O", 0.7152, 0.669, 0.7393], ["Lu", 0.8909, 0.743, 0.7083], ["O", 0.4912, 0.4934, 0.9217], ["O", 0.667, 0.3802, 0.9038], ["O", 0.8265, 0.6633, 0.6239], ["Lu", 0.9776, 0.4932, 0.7079], ["O", 0.178, 0.343, 0.9626], ["O", 0.6586, 0.8413, 0.9587], ["In", 0.0593, 0.115, 0.8337], ["O", 0.5069, 0.4943, 0.6266], ["O", 0.0051, 0.8935, 0.7427], ["O", 0.2724, 0.2195, 0.7463], ["O", 0.1616, 0.3159, 0.8536], ["O", 0.5797, 0.8469, 0.7338], ["Lu", 0.7788, 0.5497, 0.7698], ["O", 0.2767, 0.8495, 0.7888], ["In", 0.3375, 0.8212, 0.6451], ["Lu", 0.132, 0.6214, 0.8154], ["Lu", 0.9848, 0.6641, 0.6491], ["O", 0.9457, 0.6185, 0.7373], ["O", 0.8385, 0.1949, 0.9609], ["O", 0.8143, 0.1985, 0.8377], ["Lu", 0.3506, 0.3265, 0.8277], ["O", 0.7316, 0.6988, 0.7972], ["O", 0.3294, 0.6061, 0.901], ["O", 0.4555, 0.8163, 0.6785], ["In", 0.1077, 0.789, 0.76], ["O", 0.9719, 0.6644, 0.7934], ["O", 0.5628, 0.8452, 0.7927], ["O", 0.9979, 0.9969, 0.9614], ["O", 0.8326, 0.3113, 0.7296], ["O", 0.6588, 0.3477, 0.9618], ["O", 0.5035, 0.0114, 0.9606], ["In", 0.9826, 0.8248, 0.9384], ["O", 0.324, 0.651, 0.6239], ["O", 0.3251, 0.1598, 0.6277], ["O", 0.4289, 0.202, 0.8073], ["O", 0.8672, 0.9451, 0.8422], ["O", 0.7772, 0.3701, 0.7904], ["O", 0.3194, 0.6736, 0.8377], ["In", 0.5182, 0.6935, 0.929], ["Lu", 0.9149, 0.7694, 0.8244], ["In", 0.4898, 0.3216, 0.6505], ["O", 0.6879, 0.7426, 0.8998], ["In", 0.5459, 0.5232, 0.7162], ["O", 0.1642, 0.8406, 0.9603], ["Lu", 0.4997, 0.6659, 0.826], ["In", 0.1469, 0.0114, 0.6494], ["Lu", 0.906, 0.2845, 0.7696], ["In", 0.7213, 0.0048, 0.82], ["In", 0.7597, 0.9268, 0.8811]]}, "structure_after_r2scan": {"lattice_angstrom": [[9.567, 5.524, 0.0], [-9.567, 5.524, 0.0], [0.0, 0.0, 47.868]], "sites_fractional": [["Ga", 0.9993, 0.4978, 0.5863], ["Ga", 0.1676, 0.8336, 0.586], ["Ga", 0.9965, 0.9965, 0.5856], ["Ga", 0.1617, 0.3262, 0.5866], ["Ga", 0.3337, 0.6632, 0.5851], ["Ga", 0.3318, 0.1646, 0.5879], ["Ga", 0.4989, 0.4973, 0.5873], ["Ga", 0.6664, 0.8381, 0.5871], ["Ga", 0.4977, 0.998, 0.5852], ["Ga", 0.6649, 0.3319, 0.5874], ["Ga", 0.8316, 0.6649, 0.5855], ["Ga", 0.8347, 0.169, 0.5843], ["N", 0.1667, 0.6666, 0.5728], ["N", 0.3321, 0.0005, 0.5729], ["N", 0.1663, 0.163, 0.5731], ["N", 0.3314, 0.4942, 0.5735], ["N", 0.4984, 0.832, 0.5725], ["N", 0.4977, 0.3309, 0.5737], ["N", 0.6642, 0.6669, 0.5736], ["N", 0.8329, 0.0005, 0.5722], ["N", 0.6646, 0.1658, 0.5727], ["N", 0.8318, 0.4972, 0.5732], ["N", 0.9999, 0.8311, 0.5728], ["N", 0.0016, 0.3349, 0.5719], ["Ga", 0.1665, 0.6667, 0.532], ["Ga", 0.3331, 0.0005, 0.5321], ["Ga", 0.1671, 0.1665, 0.5323], ["Ga", 0.3331, 0.4987, 0.5323], ["Ga", 0.5002, 0.8333, 0.5318], ["Ga", 0.4995, 0.3328, 0.5326], ["Ga", 0.666, 0.6668, 0.5324], ["Ga", 0.8331, 0.9997, 0.5318], ["Ga", 0.6663, 0.1669, 0.5319], ["Ga", 0.8331, 0.4992, 0.5323], ["Ga", 0.0002, 0.8331, 0.5319], ["Ga", 0.0008, 0.3341, 0.5316], ["N", 0.0, 0.5, 0.5185], ["N", 0.1667, 0.8333, 0.5185], ["N", 0.0, 0.0, 0.5185], ["N", 0.1667, 0.3333, 0.5185], ["N", 0.3333, 0.6667, 0.5185], ["N", 0.3333, 0.1667, 0.5185], ["N", 0.5, 0.5, 0.5185], ["N", 0.6667, 0.8333, 0.5185], ["N", 0.5, 0.0, 0.5185], ["N", 0.6667, 0.3333, 0.5185], ["N", 0.8333, 0.6667, 0.5185], ["N", 0.8333, 0.1667, 0.5185], ["Ga", 0.0, 0.5, 0.4776], ["Ga", 0.1667, 0.8333, 0.4776], ["Ga", 0.0, 0.0, 0.4776], ["Ga", 0.1667, 0.3333, 0.4776], ["Ga", 0.3333, 0.6667, 0.4776], ["Ga", 0.3333, 0.1667, 0.4776], ["Ga", 0.5, 0.5, 0.4776], ["Ga", 0.6667, 0.8333, 0.4776], ["Ga", 0.5, 0.0, 0.4776], ["Ga", 0.6667, 0.3333, 0.4776], ["Ga", 0.8333, 0.6667, 0.4776], ["Ga", 0.8333, 0.1667, 0.4776], ["N", 0.1667, 0.6667, 0.4643], ["N", 0.3333, 1.0, 0.4643], ["N", 0.1667, 0.1667, 0.4643], ["N", 0.3333, 0.5, 0.4643], ["N", 0.5, 0.8333, 0.4643], ["N", 0.5, 0.3333, 0.4643], ["N", 0.6667, 0.6667, 0.4643], ["N", 0.8333, 1.0, 0.4643], ["N", 0.6667, 0.1667, 0.4643], ["N", 0.8333, 0.5, 0.4643], ["N", 0.0, 0.8333, 0.4643], ["N", 1.0, 0.3333, 0.4643], ["Ga", 0.1667, 0.6667, 0.4234], ["Ga", 0.3333, 1.0, 0.4234], ["Ga", 0.1667, 0.1667, 0.4234], ["Ga", 0.3333, 0.5, 0.4234], ["Ga", 0.5, 0.8333, 0.4234], ["Ga", 0.5, 0.3333, 0.4234], ["Ga", 0.6667, 0.6667, 0.4234], ["Ga", 0.8333, 1.0, 0.4234], ["Ga", 0.6667, 0.1667, 0.4234], ["Ga", 0.8333, 0.5, 0.4234], ["Ga", 0.0, 0.8333, 0.4234], ["Ga", 1.0, 0.3333, 0.4234], ["N", 0.0, 0.5, 0.41], ["N", 0.1667, 0.8333, 0.41], ["N", 0.0, 0.0, 0.41], ["N", 0.1667, 0.3333, 0.41], ["N", 0.3333, 0.6667, 0.41], ["N", 0.3333, 0.1667, 0.41], ["N", 0.5, 0.5, 0.41], ["N", 0.6667, 0.8333, 0.41], ["N", 0.5, 0.0, 0.41], ["N", 0.6667, 0.3333, 0.41], ["N", 0.8333, 0.6667, 0.41], ["N", 0.8333, 0.1667, 0.41], ["Ga", 0.0, 0.5, 0.3691], ["Ga", 0.1667, 0.8333, 0.3691], ["Ga", 0.0, 0.0, 0.3691], ["Ga", 0.1667, 0.3333, 0.3691], ["Ga", 0.3333, 0.6667, 0.3691], ["Ga", 0.3333, 0.1667, 0.3691], ["Ga", 0.5, 0.5, 0.3691], ["Ga", 0.6667, 0.8333, 0.3691], ["Ga", 0.5, 0.0, 0.3691], ["Ga", 0.6667, 0.3333, 0.3691], ["Ga", 0.8333, 0.6667, 0.3691], ["Ga", 0.8333, 0.1667, 0.3691], ["N", 0.1667, 0.6667, 0.3557], ["N", 0.3333, 1.0, 0.3557], ["N", 0.1667, 0.1667, 0.3557], ["N", 0.3333, 0.5, 0.3557], ["N", 0.5, 0.8333, 0.3557], ["N", 0.5, 0.3333, 0.3557], ["N", 0.6667, 0.6667, 0.3557], ["N", 0.8333, 1.0, 0.3557], ["N", 0.6667, 0.1667, 0.3557], ["N", 0.8333, 0.5, 0.3557], ["N", 0.0, 0.8333, 0.3557], ["N", 1.0, 0.3333, 0.3557], ["H", 0.3333, 1.0, 0.3344], ["H", 0.1667, 0.1667, 0.3344], ["H", 0.3333, 0.5, 0.3344], ["H", 0.5, 0.8333, 0.3344], ["H", 0.6667, 0.6667, 0.3344], ["H", 0.6667, 0.1667, 0.3344], ["H", 0.8333, 0.5, 0.3344], ["H", 0.0, 0.8333, 0.3344], ["H", 1.0, 0.3333, 0.3344], ["Ga", 0.0039, 0.5016, 0.0003], ["Ga", 0.1663, 0.8352, 0.999], ["Ga", 0.9982, 0.9993, 0.9996], ["Ga", 0.166, 0.332, 0.0005], ["Ga", 0.3359, 0.6703, 0.9989], ["Ga", 0.3322, 0.1674, 0.9989], ["Ga", 0.5008, 0.5005, 0.0069], ["Ga", 0.6679, 0.8374, 0.9977], ["Ga", 0.5028, 0.0056, 0.9994], ["Ga", 0.6681, 0.3339, 0.0], ["Ga", 0.8361, 0.6641, 0.9992], ["Ga", 0.8366, 0.1728, 0.9987], ["N", 0.171, 0.6707, 0.013], ["N", 0.3341, 0.0022, 0.0127], ["N", 0.1664, 0.1657, 0.0135], ["N", 0.3346, 0.5035, 0.0134], ["N", 0.5015, 0.8357, 0.0125], ["N", 0.4999, 0.3331, 0.0138], ["N", 0.6692, 0.6699, 0.0123], ["N", 0.8324, 0.0017, 0.0126], ["N", 0.6678, 0.1687, 0.0135], ["N", 0.8351, 0.4992, 0.0138], ["N", 0.9996, 0.8329, 0.0132], ["N", 0.0024, 0.3351, 0.014], ["Ga", 0.1672, 0.6676, 0.0538], ["Ga", 0.3334, 1.0, 0.0536], ["Ga", 0.1664, 0.166, 0.0539], ["Ga", 0.3315, 0.5006, 0.0548], ["Ga", 0.5003, 0.834, 0.0534], ["Ga", 0.4999, 0.3311, 0.0549], ["Ga", 0.6694, 0.6697, 0.0543], ["Ga", 0.8334, 0.0008, 0.0534], ["Ga", 0.6671, 0.1666, 0.0539], ["Ga", 0.8339, 0.4998, 0.054], ["Ga", 0.0006, 0.8337, 0.0538], ["Ga", 0.9995, 0.3331, 0.0541], ["N", 0.0, 0.5, 0.0676], ["N", 0.1667, 0.8333, 0.0676], ["N", 0.0, 0.0, 0.0676], ["N", 0.1667, 0.3333, 0.0676], ["N", 0.3333, 0.6667, 0.0676], ["N", 0.3333, 0.1667, 0.0676], ["N", 0.5, 0.5, 0.0676], ["N", 0.6667, 0.8333, 0.0676], ["N", 0.5, 0.0, 0.0676], ["N", 0.6667, 0.3333, 0.0676], ["N", 0.8333, 0.6667, 0.0676], ["N", 0.8333, 0.1667, 0.0676], ["Ga", 0.0, 0.5, 0.1085], ["Ga", 0.1667, 0.8333, 0.1085], ["Ga", 0.0, 0.0, 0.1085], ["Ga", 0.1667, 0.3333, 0.1085], ["Ga", 0.3333, 0.6667, 0.1085], ["Ga", 0.3333, 0.1667, 0.1085], ["Ga", 0.5, 0.5, 0.1085], ["Ga", 0.6667, 0.8333, 0.1085], ["Ga", 0.5, 0.0, 0.1085], ["Ga", 0.6667, 0.3333, 0.1085], ["Ga", 0.8333, 0.6667, 0.1085], ["Ga", 0.8333, 0.1667, 0.1085], ["N", 0.1667, 0.6667, 0.1219], ["N", 0.3333, 1.0, 0.1219], ["N", 0.1667, 0.1667, 0.1219], ["N", 0.3333, 0.5, 0.1219], ["N", 0.5, 0.8333, 0.1219], ["N", 0.5, 0.3333, 0.1219], ["N", 0.6667, 0.6667, 0.1219], ["N", 0.8333, 1.0, 0.1219], ["N", 0.6667, 0.1667, 0.1219], ["N", 0.8333, 0.5, 0.1219], ["N", 0.0, 0.8333, 0.1219], ["N", 1.0, 0.3333, 0.1219], ["Ga", 0.1667, 0.6667, 0.1628], ["Ga", 0.3333, 1.0, 0.1628], ["Ga", 0.1667, 0.1667, 0.1628], ["Ga", 0.3333, 0.5, 0.1628], ["Ga", 0.5, 0.8333, 0.1628], ["Ga", 0.5, 0.3333, 0.1628], ["Ga", 0.6667, 0.6667, 0.1628], ["Ga", 0.8333, 1.0, 0.1628], ["Ga", 0.6667, 0.1667, 0.1628], ["Ga", 0.8333, 0.5, 0.1628], ["Ga", 0.0, 0.8333, 0.1628], ["Ga", 1.0, 0.3333, 0.1628], ["N", 0.0, 0.5, 0.1761], ["N", 0.1667, 0.8333, 0.1761], ["N", 0.0, 0.0, 0.1761], ["N", 0.1667, 0.3333, 0.1761], ["N", 0.3333, 0.6667, 0.1761], ["N", 0.3333, 0.1667, 0.1761], ["N", 0.5, 0.5, 0.1761], ["N", 0.6667, 0.8333, 0.1761], ["N", 0.5, 0.0, 0.1761], ["N", 0.6667, 0.3333, 0.1761], ["N", 0.8333, 0.6667, 0.1761], ["N", 0.8333, 0.1667, 0.1761], ["Ga", 0.0, 0.5, 0.217], ["Ga", 0.1667, 0.8333, 0.217], ["Ga", 0.0, 0.0, 0.217], ["Ga", 0.1667, 0.3333, 0.217], ["Ga", 0.3333, 0.6667, 0.217], ["Ga", 0.3333, 0.1667, 0.217], ["Ga", 0.5, 0.5, 0.217], ["Ga", 0.6667, 0.8333, 0.217], ["Ga", 0.5, 0.0, 0.217], ["Ga", 0.6667, 0.3333, 0.217], ["Ga", 0.8333, 0.6667, 0.217], ["Ga", 0.8333, 0.1667, 0.217], ["N", 0.1667, 0.6667, 0.2304], ["N", 0.3333, 1.0, 0.2304], ["N", 0.1667, 0.1667, 0.2304], ["N", 0.3333, 0.5, 0.2304], ["N", 0.5, 0.8333, 0.2304], ["N", 0.5, 0.3333, 0.2304], ["N", 0.6667, 0.6667, 0.2304], ["N", 0.8333, 1.0, 0.2304], ["N", 0.6667, 0.1667, 0.2304], ["N", 0.8333, 0.5, 0.2304], ["N", 0.0, 0.8333, 0.2304], ["N", 1.0, 0.3333, 0.2304], ["H", 0.3333, 1.0, 0.2517], ["H", 0.1667, 0.1667, 0.2517], ["H", 0.3333, 0.5, 0.2517], ["H", 0.5, 0.8333, 0.2517], ["H", 0.6667, 0.6667, 0.2517], ["H", 0.6667, 0.1667, 0.2517], ["H", 0.8333, 0.5, 0.2517], ["H", 0.0, 0.8333, 0.2517], ["H", 1.0, 0.3333, 0.2517], ["O", 0.1377, 0.3099, 0.625], ["Lu", 0.662, 0.1442, 0.6465], ["O", 0.609, 0.3855, 0.7413], ["In", 0.9586, 0.1326, 0.647], ["O", 0.8329, 0.1093, 0.9005], ["O", 0.4052, 0.988, 0.8606], ["Lu", 0.1682, 0.4874, 0.646], ["In", 0.694, 0.0335, 0.9388], ["O", 0.1749, 0.6663, 0.6733], ["In", 0.6652, 0.8927, 0.6925], ["Lu", 0.7332, 0.8308, 0.7659], ["O", 0.2329, 0.8071, 0.901], ["In", 0.4061, 0.8067, 0.8749], ["In", 0.6418, 0.2368, 0.7179], ["O", 0.9024, 0.6568, 0.9079], ["O", 0.0756, 0.9761, 0.9065], ["O", 0.4975, 0.4982, 0.8569], ["In", 0.687, 0.558, 0.8873], ["Lu", 0.3232, 0.6616, 0.7058], ["Lu", 0.0809, 0.0849, 0.7666], ["O", 0.4921, 0.9928, 0.6241], ["O", 0.075, 0.2613, 0.7446], ["O", 0.7862, 0.0845, 0.6758], ["In", 0.5055, 0.3067, 0.9337], ["O", 0.6688, 0.8496, 0.6254], ["In", 0.3352, 0.4135, 0.8892], ["O", 0.3358, 0.1885, 0.961], ["O", 0.8654, 0.0569, 0.7814], ["O", 0.9901, 0.9907, 0.624], ["Lu", 0.7945, 0.3763, 0.8338], ["O", 0.0144, 0.5099, 0.625], ["Lu", 0.0363, 0.6415, 0.8796], ["O", 0.9977, 0.4615, 0.9051], ["In", 0.4523, 0.221, 0.7656], ["O", 0.1093, 0.4716, 0.7825], ["O", 0.0917, 0.9646, 0.8027], ["O", 0.1838, 0.2447, 0.7989], ["O", 0.1084, 0.1433, 0.6759], ["O", 0.1755, 0.8415, 0.6258], ["O", 0.6962, 0.7182, 0.6854], ["O", 0.1514, 0.4415, 0.6919], ["O", 0.5189, 0.0889, 0.7485], ["O", 0.6122, 0.8627, 0.8526], ["O", 0.0178, 0.507, 0.9624], ["O", 0.0044, 0.4785, 0.8468], ["Lu", 0.8459, 0.4776, 0.937], ["Lu", 0.2612, 0.4198, 0.7697], ["In", 0.3401, 0.8476, 0.9402], ["O", 0.8376, 0.1844, 0.6224], ["Lu", 0.1573, 0.1658, 0.9366], ["O", 0.1207, 0.7832, 0.843], ["Lu", 0.99, 0.3021, 0.8781], ["O", 0.6508, 0.3129, 0.6258], ["In", 0.6721, 0.6847, 0.6417], ["O", 0.5249, 0.8823, 0.9133], ["O", 0.8659, 0.5507, 0.6846], ["O", 0.2487, 0.1149, 0.8491], ["O", 0.3399, 0.2184, 0.9044], ["O", 0.8171, 0.5766, 0.8513], ["O", 0.2692, 0.7552, 0.7366], ["O", 0.3713, 0.5187, 0.7298], ["In", 0.4566, 0.8832, 0.7609], ["Lu", 0.2151, 0.2947, 0.7071], ["O", 0.3397, 0.6683, 0.959], ["O", 0.137, 0.312, 0.9089], ["Lu", 0.1605, 0.4829, 0.9363], ["O", 0.4286, 0.3843, 0.686], ["O", 0.0386, 0.8446, 0.6755], ["O", 0.8434, 0.6515, 0.9614], ["O", 0.5676, 0.2073, 0.6789], ["In", 0.2621, 0.0174, 0.8867], ["O", 0.43, 0.4969, 0.7982], ["Lu", 0.2944, 0.9816, 0.8237], ["O", 0.724, 0.6665, 0.7393], ["Lu", 0.8993, 0.7422, 0.7083], ["O", 0.498, 0.4915, 0.9221], ["O", 0.6726, 0.3778, 0.904], ["O", 0.8317, 0.6643, 0.6241], ["Lu", 0.9872, 0.4938, 0.7078], ["O", 0.1791, 0.3396, 0.9629], ["O", 0.6618, 0.8403, 0.959], ["In", 0.0752, 0.1173, 0.8336], ["O", 0.5124, 0.495, 0.6267], ["O", 0.0077, 0.8904, 0.7438], ["O", 0.2859, 0.2188, 0.746], ["O", 0.1736, 0.3154, 0.8538], ["O", 0.5963, 0.8501, 0.734], ["Lu", 0.7928, 0.5514, 0.7698], ["O", 0.2917, 0.8503, 0.7889], ["In", 0.3425, 0.8211, 0.6453], ["Lu", 0.1455, 0.6212, 0.8158], ["Lu", 0.9899, 0.6631, 0.6489], ["O", 0.9594, 0.621, 0.7371], ["O", 0.8394, 0.1932, 0.9611], ["O", 0.8265, 0.1992, 0.8382], ["Lu", 0.3673, 0.327, 0.8278], ["O", 0.7486, 0.6993, 0.7968], ["O", 0.3393, 0.6065, 0.9008], ["O", 0.4652, 0.8204, 0.6788], ["In", 0.1211, 0.7911, 0.7603], ["O", 0.9875, 0.6646, 0.7934], ["O", 0.5795, 0.8464, 0.7928], ["O", 0.0023, 0.9958, 0.9613], ["O", 0.8448, 0.3126, 0.7298], ["O", 0.6635, 0.3483, 0.9622], ["O", 0.5073, 0.0129, 0.9606], ["In", 0.9862, 0.8237, 0.9382], ["O", 0.3304, 0.6521, 0.6237], ["O", 0.3287, 0.1609, 0.6277], ["O", 0.4472, 0.204, 0.8075], ["O", 0.8836, 0.9457, 0.8423], ["O", 0.7904, 0.3714, 0.7903], ["O", 0.3351, 0.6761, 0.8376], ["In", 0.5249, 0.6926, 0.9292], ["Lu", 0.9299, 0.7706, 0.8244], ["In", 0.4954, 0.3216, 0.6504], ["O", 0.6977, 0.7421, 0.9008], ["In", 0.5552, 0.5222, 0.7164], ["O", 0.1682, 0.84, 0.9602], ["Lu", 0.5149, 0.6672, 0.8265], ["In", 0.1526, 0.011, 0.6495], ["Lu", 0.9198, 0.2854, 0.7697], ["In", 0.7363, 0.0048, 0.8207], ["In", 0.7799, 0.9269, 0.8817]]}, "definitions": "The barrier for holes is the channel's valence edge less the insulator's, and that for electrons is the insulator's conduction edge less the channel's. By our own rule, the glass's valence edge passes over one filled level for every 20 anions, which in oxides usually puts it 0.2 to 0.7 eV under the highest, and with nitrogen can put it further. Its conduction edge passes over up to as many empty levels that are spread over fewer than ten atoms.", "run_times": ["r²SCAN and HSE06 on the channel's crystal (4 atoms): 11 s on 16 vCPUs (Intel Xeon).", "melt, quench and vibrations of the glass with PET-MAD, 6 runs (110 atoms): 2,014 to 2,132 s each on 4 vCPUs (AMD EPYC).", "r²SCAN relaxation of the glass in the DFT code, 6 runs (110 atoms): 348 to 1,799 s each on 16 vCPUs (Intel Xeon).", "levels of the glass in the DFT code, once with HSE06 and twice with dielectric-dependent PBE0, 6 runs (110 atoms): 777 to 2,196 s each on 16 vCPUs (Intel Xeon).", "melt and quench of the insulator on the channel with PET-MAD, 10 runs (292 atoms): 897 to 1,682 s each on 16 vCPUs (AMD EPYC, Intel Xeon).", "r²SCAN relaxation of the stack in the DFT code, 10 runs (382 atoms): 546 to 1,204 s each on 16 vCPUs (Intel Xeon)."]}